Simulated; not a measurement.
{"formula": "La5Co2In", "space_group": "Immm", "property": "plasma frequency and Fermi velocity", "method": {"name": "r²SCAN", "program": "The DFT code and BoltzTraP2 26.3.1", "known_error": "In our tests on 28 metals, its plasma frequencies missed the measured ones by 13% in the median and were mostly too high, most of all in the magnets Fe and FeSn, at 1.7 and 2.6 times the measured."}, "notes": ["BoltzTraP2 interpolated the bands from 3112 irreducible k-points. The sums over the Fermi surface are at 300 K, without spin–orbit coupling. The plasma frequency is Drude's, unscreened. All electrons are taken to have one mean free path λ, which isn't calculated. Correlations that make electrons heavier are left out.", "The remaining notes are on the crystal's structure and ground state.", "r²SCAN puts the magnetic metals Cr, Fe and Co too low in energy beside many of their compounds, so one that has been made can seem unstable, most of all where that element is among its competing phases."], "structure": {"cell": {"a": 4.019, "b": 7.294, "c": 15.45}, "sites": [["La", "2a", 0, 0, 0], ["La", "8l", 0, 0.239, 0.3477], ["Co", "4i", 0, 0, 0.1801], ["In", "2d", 0.5, 0, 0.5]], "relaxed_in": "r²SCAN", "starting_structure": "a calculated one from the Alexandria database"}, "values": {"plasma_frequency_eV": 3.09, "rms_fermi_velocity_1e5_m_per_s": 3.15, "resistivity_times_mean_free_path_1e-16_ohm_m2": 17.8, "lowest_plasma_frequency_eV": 2.38, "highest_plasma_frequency_eV": 3.7, "resistivity_times_mean_free_path_along_best_axis_1e-16_ohm_m2": 12.6, "resistivity_times_mean_free_path_along_worst_axis_1e-16_ohm_m2": 28.3}, "ground_state": {"method": "r²SCAN", "program": "dft", "energy_above_hull_meV_per_atom": 136, "magnetic_order": "none"}, "notes_on_the_results": {"notes": ["The plasma frequency is 3.70 eV along a, 3.05 along c and 2.38 along b, with a root mean square of 3.09. On their own k-mesh, these sums have 1.04 states per eV and atom at the Fermi level.", "The resistivity times λ is 12.6 × 10⁻¹⁶ Ω m² along a, 18.5 along c and 28.3 along b, with a harmonic mean of 17.8."]}, "run_times": {"this_property": ["r²SCAN single point with band energies (8 atoms, 240 k-points, bands at 77 k-points): 31 s on 4 vCPUs (AMD EPYC).", "r²SCAN single point with band energies, 9 runs (8 atoms, 240 k-points): from 14 s (bands at 171 k-points) to 68 s (bands at 1,556 k-points) on 16 vCPUs, summing to 4.1 min.", "BoltzTraP2, band interpolation and Boltzmann transport, 5 runs (8 atoms, 6 bands): from 2 s (77 irreducible k-points) to 47 s (3,112 irreducible k-points) on 4 vCPUs (Intel Xeon), summing to 61 s.", "Together these used 72 vCPU-minutes."]}}